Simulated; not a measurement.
{"formula": "TaRuS4", "space_group": "Pmn2_1", "property": "one free layer's structure and bands, and the energy to peel it off the crystal", "method": {"name": "r²SCAN+rVV10", "program": "dft", "known_error": "Layers with moments or a Hubbard U are all but untested against measurement, and in our tests of r²SCAN+rVV10 on others its exfoliation energies lay within the wide scatter of measurements for three crystals and 35% under the one measurement for a fourth, and of gapless layers only graphene has been compared, whose work function it put 0.3 eV too low."}, "notes": ["The layer's values leave out spin–orbit coupling.", "The free layer keeps the order of spins that it has within the crystal, though the crystal as a whole is antiferromagnetic, and no other was tried.", "r²SCAN can give a metal moments that the real one lacks, so the layer's may be false, and so may the bands that it has with them.", "The shortest contact between the crystal's layers is S–S.", "The layer was relaxed with about 14 Å of vacuum between its images, keeping its symmetry, and wasn't tested for distortions or unstable vibrations. Its cell is converged to about 0.3% by its stress, with any steps made between relaxations in fixed cells.", "The space group and the ground state are the bulk crystal's, as are the sizes of the errors in the later notes, though their warnings about the method hold for the layer too.", "The remaining notes are on the crystal's structure and ground state.", "The magnetic orders were compared without spin–orbit coupling, which is strong on Ru, and can change which is lowest.", "r²SCAN+rVV10 can give a metal moments that are too large, or that the real one lacks, and can choose the wrong order."], "caution": "Some of these results are doubtful; see the notes after them.", "values": {"exfoliation_energy_meV_per_Å2": 22.8, "exfoliation_energy_meV_per_atom": 73, "layer_band_gap_eV": 0.0, "layer_states_at_fermi_level_per_eV_per_atom": 0.26, "layer_band_overlap_eV": 0.24, "layer_work_function_eV": 6.09, "layer_magnetic_order": "ferromagnetic", "layer_net_moment_μB_per_formula_unit": 0.82, "layer_thickness_between_outermost_nuclei_Å": 3.3, "layer_strain_when_freed_percent": -0.4, "layer_spacing_in_the_crystal_Å": 5.9, "shortest_contact_between_layers_Å": 3.43}, "structure": {"free_layer": {"layer_group_in_its_standard_setting": "p2_1/m11", "cell": {"a": 3.345, "b": 11.407, "gamma": 90.0}, "columns": ["element", "x", "y", "height_Å", "moment_within_its_sphere_μB"], "atoms": [["Ru", 0.75, 0.3592, -0.067, 0.58], ["Ru", 0.25, 0.6408, 0.067, 0.58], ["Ta", 0.25, 0.1524, -0.011, -0.01], ["Ta", 0.75, 0.8476, 0.011, -0.01], ["S", 0.25, 0.3014, -1.648, 0.06], ["S", 0.25, 0.7909, -1.615, 0.0], ["S", 0.75, 0.0449, -1.349, 0.02], ["S", 0.75, 0.5428, -1.247, 0.06], ["S", 0.25, 0.4572, 1.247, 0.06], ["S", 0.25, 0.9551, 1.349, 0.02], ["S", 0.75, 0.2091, 1.615, 0.0], ["S", 0.75, 0.6986, 1.648, 0.06]], "relaxed_in": "r²SCAN+rVV10"}, "bulk_crystal": {"cell": {"a": 3.358, "b": 11.454, "c": 11.802}, "sites": [["Ru", "2a", 0, 0.0411, 0], ["Ru", "2a", 0, 0.2392, 0.4885], ["Ta", "2a", 0, 0.5535, 0.9943], ["Ta", "2a", 0, 0.7515, 0.4946], ["S", "2a", 0, 0.056, 0.3901], ["S", "2a", 0, 0.1915, 0.8577], ["S", "2a", 0, 0.3562, 0.1079], ["S", "2a", 0, 0.3893, 0.6311], ["S", "2a", 0, 0.5541, 0.3822], ["S", "2a", 0, 0.7009, 0.8557], ["S", "2a", 0, 0.8583, 0.0985], ["S", "2a", 0, 0.8994, 0.6332]], "relaxed_in": "r²SCAN+rVV10", "starting_structure": "a guess, made by putting other elements into another crystal's structure, and relaxing or resizing it with learned potentials"}}, "ground_state": {"method": "r²SCAN+rVV10", "program": "dft", "energy_above_hull_meV_per_atom": 85, "magnetic_order": "antiferromagnetic", "kind_of_order_is_decided_in_this_method": false}, "notes_on_the_results": {"notes": ["The layer's bands overlap only slightly, and the method makes gaps too narrow, so the real layer may have one.", "The remaining notes are on the crystal's structure and ground state.", "The magnetic order is undecided, since the lowest states are too close to rank with confidence.", "The ground state's bands, in r²SCAN+rVV10, touch or overlap only slightly, and that functional can close a real gap."]}, "run_times": {"this_property": ["r²SCAN+rVV10 single point, 11 runs (spin-polarised): from 61 s (12 atoms, 85 k-points, cell with vacuum) to 24 min (24 atoms, 510 k-points) on 16 vCPUs, summing to 1.9 h.", "r²SCAN+rVV10 relaxation in a fixed cell, 4 runs (12 atoms, 85 k-points, spin-polarised, cell with vacuum): from 81 s (5 steps) to 4.0 min (6 steps) on 16 vCPUs (AMD EPYC), summing to 11 min.", "r²SCAN+rVV10 single point with band energies, 4 runs (12 atoms, 85 k-points, spin-polarised, cell with vacuum): from 36 s (bands at 28 k-points) to 69 s (bands at 116 k-points) on 16 vCPUs (AMD EPYC), summing to 3.0 min.", "Together these used 34 vCPU-hours."]}}